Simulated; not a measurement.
{"formula": "AgAuGa2Te4", "space_group": "I-4", "property": "second-order optical susceptibility", "method": {"name": "r²SCAN perturbation theory to third order, for the electrons at low frequency with the ions held, on the structure from r²SCAN+rVV10", "program": "The DFT code, with our own scripts for the figures over directions", "known_error": "The error of these figures isn't known, since our tests against measurement counted no such run."}, "notes": ["The response has local fields but no excitons, and keeps r²SCAN's own gap, which is about 0.3 eV on its k-mesh, though a mesh can miss the band edges.", "A direction in square brackets is a lattice vector's.", "If spin–orbit coupling, which this response leaves out, makes the real gap narrower than r²SCAN's is without it, the electrons' response is probably larger, and if it closes or inverts the gap these values don't hold.", "The remaining notes are on the crystal's structure and ground state.", "The ground state's two gaps alone don't show whether spin–orbit coupling has inverted the bands.", "r²SCAN+rVV10 puts Cu's and Ag's filled d levels too high, so such a compound's gap is typically 0.6 to 1.1 eV too narrow, and can close.", "With spin–orbit coupling a gap in r²SCAN+rVV10 is usually too narrow, unless the bands are inverted, so it needn't be nearer the real one than the gap without."], "caution": "Some of these results are doubtful; see the notes after them.", "values": {"powder_d_pm_per_V": null, "largest_d_with_pump_and_harmonic_polarised_alike_pm_per_V": null}, "structure": {"cell": {"a": 6.271, "c": 12.132}, "sites": [["Ag", "2a", 0, 0, 0], ["Au", "2c", 0, 0.5, 0.25], ["Ga", "2b", 0, 0, 0.5], ["Ga", "2d", 0, 0.5, 0.75], ["Te", "8g", 0.2358, 0.2479, 0.6259]], "relaxed_in": "r²SCAN+rVV10", "starting_structure": "a calculated one from the Open Quantum Materials Database"}, "ground_state": {"method": "r²SCAN+rVV10", "program": "dft", "energy_above_hull_meV_per_atom": 21, "magnetic_order": "none"}, "notes_on_the_results": {"notes": ["This run failed a check, so its figures are only in these notes, as calculated, and aren't given as values. In r²SCAN+rVV10 the gap is only 0.29 eV, under our limit of 0.3 eV, below which a response of third order may be far off. In r²SCAN+rVV10 the least direct gap is only 0.29 eV, under our limit of 0.7 eV, below which a response of third order depends strongly on the gap, and may not be converged.", "d = χ⁽²⁾/2 in pm/V, with x, y and z along a, b and c: d₁₄ = +372, d₃₁ = +9.75, and symmetry gives the rest.", "Kurtz and Perry's root mean square over orientations, as for a powder, is 314 pm/V. With the pump and its harmonic polarised alike, d reaches 429 pm/V, along [221].", "The electrons' refractive index at low frequency is 3.539 for light polarised across c and 3.594 along it. Miller's ratio, the powder's d over the cube of the mean susceptibility of 11.7, is 0.198 pm/V. The run bounds its own numerical error at 0.39 pm/V in an entry of d."]}, "run_times": {"this_property": ["r²SCAN DFPT Raman tensors and χ⁽²⁾ with their ground state (8 atoms, 4×4×4 k-mesh, 7×7×7 k-mesh for the density and further k-points of its own for the field's response): 32 min on 16 vCPUs (Intel Xeon)."]}}